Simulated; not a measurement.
{"series": "adsorption of a growth species, as the reaction changes (crystal: GaAs; face: (111)B-2×2; cover: none)", "what_changes": "the reaction", "about": "These values are gathered from the members' own records, and the series may have further members that aren't given here. A pair of members is compared in the methods that have both. The methods disagree on it if two put it in opposite orders, each by more than any stated margin, and it's otherwise too close to tell if one is within that margin. Signs are counted likewise. A percentage is null where the mean size is within the margin. Agreement between methods doesn't show that they're right.", "quantities": [{"quantity": "the adsorption energy, in eV", "methods_and_checks": ["Plane-wave PAW DFT on slabs in the DFT code, with no zero-point terms. A learned potential proposed the structures, r²SCAN+rVV10 converged them, and any other method is a single point on those. This sort of step hasn't been checked against measurements. Where 17 of our saddles' energies from the gas were set against experiments, mostly for small molecules on silicon and metals, r²SCAN+rVV10 was off by 0.38 eV on average (70% of their mean size), and too low in 16. On the same structures the error was 0.30 eV (55%) in rev-vdW-DF2, 0.28 eV (51%) in RPBE. RPBE has no dispersion term, so can put a state that dispersion binds, as it does a large adsorbed molecule, far too high. The methods' agreement is therefore also counted without it."], "members": [{"member": "As₂(g) → As₂*", "note": "Its own record lists a doubt. It opens a bond of the surface's as it binds.", "r²SCAN+rVV10": -1.6, "HSE06-D3(BJ)": -1.97, "rev-vdW-DF2": -1.4, "RPBE": -0.77, "ωB97M-V": -1.44}, {"member": "As₄(g) → As₄*", "r²SCAN+rVV10": -0.54, "HSE06-D3(BJ)": -0.97, "rev-vdW-DF2": -0.53, "RPBE": 0.27, "ωB97M-V": -0.62}, {"member": "GaCH₃(g) → GaCH₃*", "note": "Its own record lists a doubt. It opens a bond of the surface's as it binds.", "r²SCAN+rVV10": -2.02, "HSE06-D3(BJ)": -2.14, "rev-vdW-DF2": -1.63, "RPBE": -1.09, "ωB97M-V": -1.77}, {"member": "GaCl(g) → GaCl*", "note": "Its own record lists a doubt. It opens a bond of the surface's as it binds.", "r²SCAN+rVV10": -1.16, "HSE06-D3(BJ)": -1.31, "rev-vdW-DF2": -0.76, "RPBE": -0.26, "ωB97M-V": -0.88}, {"member": "InCH₃(g) → InCH₃*", "note": "Its own record lists a doubt. It opens a bond of the surface's as it binds.", "r²SCAN+rVV10": -1.83, "HSE06-D3(BJ)": -2.0, "rev-vdW-DF2": -1.45, "RPBE": -0.83, "ωB97M-V": -1.72}, {"member": "InCl(g) → InCl*", "note": "Its own record lists a doubt. It opens a bond of the surface's as it binds.", "r²SCAN+rVV10": -0.98, "HSE06-D3(BJ)": -1.18, "rev-vdW-DF2": -0.59, "RPBE": -0.01, "ωB97M-V": -0.87}, {"member": "P₂(g) → P₂*", "note": "Its own record lists a doubt. It opens a bond of the surface's as it binds.", "r²SCAN+rVV10": -1.43, "HSE06-D3(BJ)": -1.75, "rev-vdW-DF2": -1.25, "RPBE": -0.68, "ωB97M-V": -1.15}, {"member": "Sb₂(g) → Sb₂*", "note": "Its own record lists a doubt. It opens a bond of the surface's as it binds.", "r²SCAN+rVV10": -1.97, "HSE06-D3(BJ)": -2.44, "rev-vdW-DF2": -1.73, "RPBE": -0.99, "ωB97M-V": -1.98}], "agreement": {"margin": 0.03, "all methods but RPBE": {"on_each_member's_sign": {"agree": 8, "disagree": 0}, "on_each_pair's_order": {"agree": 25, "disagree": 1, "too_close_to_tell": 2}}, "all methods": {"on_each_member's_sign": {"agree": 6, "disagree": 1, "too_close_to_tell": 1}, "on_each_pair's_order": {"agree": 25, "disagree": 1, "too_close_to_tell": 2}}, "HSE06-D3(BJ) against r²SCAN+rVV10": {"on_each_member's_sign": {"agree": 8, "disagree": 0}, "on_each_pair's_order": {"agree": 26, "disagree": 1, "too_close_to_tell": 1}, "mean_difference": -0.279, "mean_absolute_difference_as_percent_of_the_mean_size": 19.3, "mean_absolute_difference_in_changes_between_members_as_percent_of_their_mean_size": 26.1}, "rev-vdW-DF2 against r²SCAN+rVV10": {"on_each_member's_sign": {"agree": 8, "disagree": 0}, "on_each_pair's_order": {"agree": 27, "disagree": 1}, "mean_difference": 0.274, "mean_absolute_difference_as_percent_of_the_mean_size": 19.0, "mean_absolute_difference_in_changes_between_members_as_percent_of_their_mean_size": 25.7}, "ωB97M-V against r²SCAN+rVV10": {"on_each_member's_sign": {"agree": 8, "disagree": 0}, "on_each_pair's_order": {"agree": 26, "disagree": 1, "too_close_to_tell": 1}, "mean_difference": 0.138, "mean_absolute_difference_as_percent_of_the_mean_size": 11.1, "mean_absolute_difference_in_changes_between_members_as_percent_of_their_mean_size": 25.4}, "RPBE against r²SCAN+rVV10": {"on_each_member's_sign": {"agree": 6, "disagree": 1, "too_close_to_tell": 1}, "on_each_pair's_order": {"agree": 28, "disagree": 0}, "mean_difference": 0.896, "mean_absolute_difference_as_percent_of_the_mean_size": 62.2, "mean_absolute_difference_in_changes_between_members_as_percent_of_their_mean_size": 17.4}}}]}